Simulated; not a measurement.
{"series": "A molecule breaks one of its bonds on a bare surface (the surface: bare TiC(100))", "what_changes": "the etchant", "about": "These values are gathered from the members' own records, and the series may have further members that aren't given here. A pair of members is compared in the methods that have both. The methods disagree on it if two put it in opposite orders, each by more than any stated margin, and it's otherwise too close to tell if one is within that margin. Signs are counted likewise. A percentage is null where the mean size is within the margin. Agreement between methods doesn't show that they're right.", "quantities": [{"quantity": "the barrier from the lowest earlier minimum on the surface to the saddle, in eV", "methods_and_checks": ["Plane-wave PAW DFT on slabs in the DFT code, with no zero-point terms. A learned potential proposed the structures, r²SCAN+rVV10 converged them, and any other method is a single point on those. This sort of step hasn't been checked against measurements. Where 17 saddles from the same search were set against experiments, mostly for small molecules on silicon and metals, r²SCAN+rVV10's energy from the gas was off by 0.38 eV on average (70% of their mean size), and too low in 16. In a related check of 14 measured bonds of H, O, Cl and I atoms to metals, r²SCAN+rVV10 overbound by a mean 12% (28% in the four with a halogen), where RPBE erred by 5%. RPBE has no dispersion term, so can put a state that dispersion binds, as it does a large adsorbed molecule, far too high. The methods' agreement is therefore also counted without it."], "members": [{"member": "CCl₄", "note": "Its path leads to CCl₃ (on 2 Ti) + Cl (on 1 Ti), in a form 2.40 eV above the lowest product found in r²SCAN+rVV10 (one with other fragments). The barrier to that one wasn't calculated.", "r²SCAN+rVV10": 0.39, "rev-vdW-DF2": 0.37, "RPBE": 0.4}, {"member": "CF₄", "note": "Its path leads to CF₃ (near the surface, with no covalent bond to it) + F (on 1 Ti), in a form 2.37 eV above the lowest product found in r²SCAN+rVV10. The barrier to that one wasn't calculated.", "r²SCAN+rVV10": 1.74, "rev-vdW-DF2": 1.59, "RPBE": 1.72}, {"member": "CHF₃", "note": "Its path leads to CHF₂ (on 2 Ti) + F (on 1 Ti), in a form 2.21 eV above the lowest product found in r²SCAN+rVV10. The barrier to that one wasn't calculated.", "r²SCAN+rVV10": 1.64, "rev-vdW-DF2": 1.54, "RPBE": 1.61}, {"member": "CH₃Cl", "note": "Its path leads to CH₃ (on 1 Ti) + Cl (on 1 Ti), in a form 2.05 eV above the lowest product found in r²SCAN+rVV10. The barrier to that one wasn't calculated.", "r²SCAN+rVV10": 1.4, "rev-vdW-DF2": 1.46, "RPBE": 1.43}, {"member": "CH₃F", "note": "Its value was withheld."}, {"member": "ClF₃", "note": "A path with no barrier was found."}, {"member": "Cl₂", "note": "No path was found."}, {"member": "HBr", "note": "A path with no barrier was found."}, {"member": "HCl", "note": "A path with no barrier was found."}, {"member": "HF", "r²SCAN+rVV10": 0.02, "rev-vdW-DF2": 0.03, "RPBE": 0.07}, {"member": "NF₃", "note": "Its own record lists a doubt.", "r²SCAN+rVV10": 0.24, "rev-vdW-DF2": 0.14, "RPBE": 0.1}, {"member": "SF₆", "note": "Its own record lists a doubt.", "r²SCAN+rVV10": 0.34, "rev-vdW-DF2": 0.06, "RPBE": 0.24}, {"member": "XeF₂", "note": "A path with no barrier was found."}], "agreement": {"margin": 0.03, "all methods but RPBE": {"on_each_member's_sign": {"agree": 6, "disagree": 0, "too_close_to_tell": 1}, "on_each_pair's_order": {"agree": 19, "disagree": 1, "too_close_to_tell": 1}}, "all methods": {"on_each_member's_sign": {"agree": 6, "disagree": 0, "too_close_to_tell": 1}, "on_each_pair's_order": {"agree": 18, "disagree": 1, "too_close_to_tell": 2}}, "rev-vdW-DF2 against r²SCAN+rVV10": {"on_each_member's_sign": {"agree": 6, "disagree": 0, "too_close_to_tell": 1}, "on_each_pair's_order": {"agree": 19, "disagree": 1, "too_close_to_tell": 1}, "mean_difference": -0.0829, "mean_absolute_difference_as_percent_of_the_mean_size": 12.5, "mean_absolute_difference_in_changes_between_members_as_percent_of_their_mean_size": 15.7}, "RPBE against r²SCAN+rVV10": {"on_each_member's_sign": {"agree": 6, "disagree": 0, "too_close_to_tell": 1}, "on_each_pair's_order": {"agree": 20, "disagree": 0, "too_close_to_tell": 1}, "mean_difference": -0.0286, "mean_absolute_difference_as_percent_of_the_mean_size": 6.6, "mean_absolute_difference_in_changes_between_members_as_percent_of_their_mean_size": 9.6}}}, {"quantity": "the largest rise on the whole way from the reactants to the products, any desorption included, in eV", "methods_and_checks": ["Plane-wave PAW DFT on slabs in the DFT code, with no zero-point terms. A learned potential proposed the structures, r²SCAN+rVV10 converged them, and any other method is a single point on those. This sort of step hasn't been checked against measurements. Where 17 saddles from the same search were set against experiments, mostly for small molecules on silicon and metals, r²SCAN+rVV10's energy from the gas was off by 0.38 eV on average (70% of their mean size), and too low in 16. In a related check of 14 measured bonds of H, O, Cl and I atoms to metals, r²SCAN+rVV10 overbound by a mean 12% (28% in the four with a halogen), where RPBE erred by 5%. RPBE has no dispersion term, so can put a state that dispersion binds, as it does a large adsorbed molecule, far too high. The methods' agreement is therefore also counted without it."], "members": [{"member": "CCl₄", "note": "Its path leads to CCl₃ (on 2 Ti) + Cl (on 1 Ti), in a form 2.40 eV above the lowest product found in r²SCAN+rVV10 (one with other fragments). The barrier to that one wasn't calculated.", "r²SCAN+rVV10": 0.39, "rev-vdW-DF2": 0.37, "RPBE": 0.72}, {"member": "CF₄", "note": "Its path leads to CF₃ (near the surface, with no covalent bond to it) + F (on 1 Ti), in a form 2.37 eV above the lowest product found in r²SCAN+rVV10. The barrier to that one wasn't calculated.", "r²SCAN+rVV10": 1.74, "rev-vdW-DF2": 1.59, "RPBE": 1.91}, {"member": "CHF₃", "note": "Its path leads to CHF₂ (on 2 Ti) + F (on 1 Ti), in a form 2.21 eV above the lowest product found in r²SCAN+rVV10. The barrier to that one wasn't calculated.", "r²SCAN+rVV10": 1.64, "rev-vdW-DF2": 1.54, "RPBE": 1.81}, {"member": "CH₃Cl", "note": "Its path leads to CH₃ (on 1 Ti) + Cl (on 1 Ti), in a form 2.05 eV above the lowest product found in r²SCAN+rVV10. The barrier to that one wasn't calculated.", "r²SCAN+rVV10": 1.4, "rev-vdW-DF2": 1.46, "RPBE": 1.53}, {"member": "CH₃F", "note": "Its value was withheld."}, {"member": "ClF₃", "note": "No saddle was found. Its own record lists a doubt.", "r²SCAN+rVV10": 0.0}, {"member": "Cl₂", "note": "No path was found."}, {"member": "HBr", "note": "No saddle was found.", "r²SCAN+rVV10": 0.0}, {"member": "HCl", "note": "No saddle was found.", "r²SCAN+rVV10": 0.0}, {"member": "HF", "r²SCAN+rVV10": 0.02, "rev-vdW-DF2": 0.03, "RPBE": 0.07}, {"member": "NF₃", "note": "Its own record lists a doubt.", "r²SCAN+rVV10": 0.24, "rev-vdW-DF2": 0.14, "RPBE": 0.27}, {"member": "SF₆", "note": "Its own record lists a doubt.", "r²SCAN+rVV10": 0.34, "rev-vdW-DF2": 0.06, "RPBE": 0.45}, {"member": "XeF₂", "note": "No saddle was found.", "r²SCAN+rVV10": 0.0}], "agreement": {"margin": 0.03, "all methods but RPBE": {"on_each_member's_sign": {"agree": 6, "disagree": 0, "too_close_to_tell": 1}, "on_each_pair's_order": {"agree": 19, "disagree": 1, "too_close_to_tell": 1}}, "all methods": {"on_each_member's_sign": {"agree": 6, "disagree": 0, "too_close_to_tell": 1}, "on_each_pair's_order": {"agree": 19, "disagree": 1, "too_close_to_tell": 1}}, "rev-vdW-DF2 against r²SCAN+rVV10": {"on_each_member's_sign": {"agree": 6, "disagree": 0, "too_close_to_tell": 1}, "on_each_pair's_order": {"agree": 19, "disagree": 1, "too_close_to_tell": 1}, "mean_difference": -0.0829, "mean_absolute_difference_as_percent_of_the_mean_size": 12.5, "mean_absolute_difference_in_changes_between_members_as_percent_of_their_mean_size": 15.7}, "RPBE against r²SCAN+rVV10": {"on_each_member's_sign": {"agree": 6, "disagree": 0, "too_close_to_tell": 1}, "on_each_pair's_order": {"agree": 21, "disagree": 0}, "mean_difference": 0.141, "mean_absolute_difference_as_percent_of_the_mean_size": 17.2, "mean_absolute_difference_in_changes_between_members_as_percent_of_their_mean_size": 13.3}}}, {"quantity": "the saddle's energy from the gas, in eV", "methods_and_checks": ["Plane-wave PAW DFT on slabs in the DFT code, with no zero-point terms. A learned potential proposed the structures, r²SCAN+rVV10 converged them, and any other method is a single point on those. This sort of step hasn't been checked against measurements. Where 17 saddles from the same search were set against experiments, mostly for small molecules on silicon and metals, r²SCAN+rVV10's energy from the gas was off by 0.38 eV on average (70% of their mean size), and too low in 16. In a related check of 14 measured bonds of H, O, Cl and I atoms to metals, r²SCAN+rVV10 overbound by a mean 12% (28% in the four with a halogen), where RPBE erred by 5%. RPBE has no dispersion term, so can put a state that dispersion binds, as it does a large adsorbed molecule, far too high. The methods' agreement is therefore also counted without it."], "members": [{"member": "CCl₄", "note": "Its path leads to CCl₃ (on 2 Ti) + Cl (on 1 Ti), in a form 2.40 eV above the lowest product found in r²SCAN+rVV10 (one with other fragments). The barrier to that one wasn't calculated.", "r²SCAN+rVV10": -0.33, "rev-vdW-DF2": -0.26, "RPBE": 0.72}, {"member": "CF₄", "note": "Its path leads to CF₃ (near the surface, with no covalent bond to it) + F (on 1 Ti), in a form 2.37 eV above the lowest product found in r²SCAN+rVV10. The barrier to that one wasn't calculated.", "r²SCAN+rVV10": 1.46, "rev-vdW-DF2": 1.41, "RPBE": 1.91}, {"member": "CHF₃", "note": "Its path leads to CHF₂ (on 2 Ti) + F (on 1 Ti), in a form 2.21 eV above the lowest product found in r²SCAN+rVV10. The barrier to that one wasn't calculated.", "r²SCAN+rVV10": 1.28, "rev-vdW-DF2": 1.29, "RPBE": 1.81}, {"member": "CH₃Cl", "note": "Its path leads to CH₃ (on 1 Ti) + Cl (on 1 Ti), in a form 2.05 eV above the lowest product found in r²SCAN+rVV10. The barrier to that one wasn't calculated.", "r²SCAN+rVV10": 0.88, "rev-vdW-DF2": 1.0, "RPBE": 1.53}, {"member": "CH₃F", "note": "Its value was withheld."}, {"member": "ClF₃", "note": "A path with no barrier was found."}, {"member": "Cl₂", "note": "No path was found."}, {"member": "HBr", "note": "A path with no barrier was found."}, {"member": "HCl", "note": "A path with no barrier was found."}, {"member": "HF", "r²SCAN+rVV10": -0.53, "rev-vdW-DF2": -0.43, "RPBE": -0.08}, {"member": "NF₃", "note": "Its own record lists a doubt.", "r²SCAN+rVV10": -0.18, "rev-vdW-DF2": -0.17, "RPBE": 0.27}, {"member": "SF₆", "note": "Its own record lists a doubt.", "r²SCAN+rVV10": 0.04, "rev-vdW-DF2": -0.16, "RPBE": 0.45}, {"member": "XeF₂", "note": "A path with no barrier was found."}], "agreement": {"margin": 0.03, "all methods but RPBE": {"on_each_member's_sign": {"agree": 6, "disagree": 1}, "on_each_pair's_order": {"agree": 20, "disagree": 0, "too_close_to_tell": 1}}, "all methods": {"on_each_member's_sign": {"agree": 4, "disagree": 3}, "on_each_pair's_order": {"agree": 18, "disagree": 2, "too_close_to_tell": 1}}, "rev-vdW-DF2 against r²SCAN+rVV10": {"on_each_member's_sign": {"agree": 6, "disagree": 1}, "on_each_pair's_order": {"agree": 20, "disagree": 0, "too_close_to_tell": 1}, "mean_difference": 0.00857, "mean_absolute_difference_as_percent_of_the_mean_size": 11.9, "mean_absolute_difference_in_changes_between_members_as_percent_of_their_mean_size": 12.9}, "RPBE against r²SCAN+rVV10": {"on_each_member's_sign": {"agree": 5, "disagree": 2}, "on_each_pair's_order": {"agree": 19, "disagree": 2}, "mean_difference": 0.57, "mean_absolute_difference_as_percent_of_the_mean_size": 84.9, "mean_absolute_difference_in_changes_between_members_as_percent_of_their_mean_size": 23.4}}}, {"quantity": "the adsorption energy, in eV", "methods_and_checks": ["Plane-wave PAW DFT on slabs in the DFT code, with no zero-point terms. A learned potential proposed the structures, r²SCAN+rVV10 converged them, and any other method is a single point on those. This sort of step hasn't been checked against measurements. Where 17 saddles from the same search were set against experiments, mostly for small molecules on silicon and metals, r²SCAN+rVV10's energy from the gas was off by 0.38 eV on average (70% of their mean size), and too low in 16. In a related check of 14 measured bonds of H, O, Cl and I atoms to metals, r²SCAN+rVV10 overbound by a mean 12% (28% in the four with a halogen), where RPBE erred by 5%. RPBE has no dispersion term, so can put a state that dispersion binds, as it does a large adsorbed molecule, far too high. The methods' agreement is therefore also counted without it."], "members": [{"member": "CCl₄", "r²SCAN+rVV10": -0.72, "rev-vdW-DF2": -0.63, "RPBE": 0.32}, {"member": "CF₄", "r²SCAN+rVV10": -0.28, "rev-vdW-DF2": -0.18, "RPBE": 0.19}, {"member": "CHF₃", "r²SCAN+rVV10": -0.36, "rev-vdW-DF2": -0.25, "RPBE": 0.2}, {"member": "CH₃Cl", "r²SCAN+rVV10": -0.52, "rev-vdW-DF2": -0.46, "RPBE": 0.1}, {"member": "CH₃F", "r²SCAN+rVV10": -0.47, "rev-vdW-DF2": -0.37, "RPBE": 0.08}, {"member": "HF", "r²SCAN+rVV10": -0.56, "rev-vdW-DF2": -0.46, "RPBE": -0.15}, {"member": "NF₃", "note": "Its own record lists a doubt.", "r²SCAN+rVV10": -0.42, "rev-vdW-DF2": -0.32, "RPBE": 0.17}, {"member": "SF₆", "note": "Its own record lists a doubt.", "r²SCAN+rVV10": -0.3, "rev-vdW-DF2": -0.21, "RPBE": 0.2}], "agreement": {"margin": 0.03, "all methods but RPBE": {"on_each_member's_sign": {"agree": 8, "disagree": 0}, "on_each_pair's_order": {"agree": 26, "disagree": 0, "too_close_to_tell": 2}}, "all methods": {"on_each_member's_sign": {"agree": 1, "disagree": 7}, "on_each_pair's_order": {"agree": 13, "disagree": 7, "too_close_to_tell": 8}}, "rev-vdW-DF2 against r²SCAN+rVV10": {"on_each_member's_sign": {"agree": 8, "disagree": 0}, "on_each_pair's_order": {"agree": 26, "disagree": 0, "too_close_to_tell": 2}, "mean_difference": 0.0938, "mean_absolute_difference_as_percent_of_the_mean_size": 20.7, "mean_absolute_difference_in_changes_between_members_as_percent_of_their_mean_size": 8.8}, "RPBE against r²SCAN+rVV10": {"on_each_member's_sign": {"agree": 1, "disagree": 7}, "on_each_pair's_order": {"agree": 14, "disagree": 7, "too_close_to_tell": 7}, "mean_difference": 0.593, "mean_absolute_difference_as_percent_of_the_mean_size": 130.6, "mean_absolute_difference_in_changes_between_members_as_percent_of_their_mean_size": 110.8}}}, {"quantity": "the reaction energy, in eV"}]}